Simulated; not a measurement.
{"material": "amorphous SiO₂/largely crystalline HfO₂ with an oxide layer of 75% Ce and 25% Lu", "family": "dipole layers between amorphous silica and largely crystalline hafnia", "design": {"dopant": "Lu", "codopant": "Ce", "share": 75}, "added_cations_1e14_per_cm2": {"Ce": 5.44, "Lu": 1.81}, "method": "Learned potentials made this structure. NEP89 quenched the two films, and PET-MAD relaxed them, and then, with every mass set to 25 u, melted the middle of the stack at 5000 K, held it at 3200 K for 4.5 ps, cooled it to 1400 K in 9 ps and then to 100 K, and relaxed it. r²SCAN at 500 eV (PAW, Γ point, dipole correction) then relaxed it for up to 12 steps, towards 0.12 eV/Å. Atoms tagged 0 stayed where the potentials put them, and those tagged 2 moved as one body. The undoped stacks' and crystalline oxides' values were calculated beforehand in the DFT code, with the same PAW files. A threshold shift is the vacuum step of a blank, which is the same stack with a layer of HfO₂, less this stack's.", "check_against_measurements": "This method missed its check: for six elements, differences between mean shifts were 0.32 V off, where 0.25 was allowed and predicting no change gives 0.44. That supports a large change's direction, and not its size. The other quantities are unchecked. No measured shift was compared for Ce. No measured shift was compared for Lu.", "limits": "There is no silicon channel, gate metal or fixed charge, and the layer was put at the interface by hand. The potentials have no explicit long-range electrostatics. PET-MAD's energies favour large dipoles more than r²SCAN's do, so it probably exaggerates differences between layers. The slab's free faces can set its gap. The melt's height is fixed by an assumed volume for each oxide, which the added thickness mostly repeats.", "note": "This is one small glass. Its step scatters from glass to glass by 0.6 to 1.2 V, depending on the layer, so only the mean of many is a prediction. A state's shares are as the DFT code divides it among the atoms, and another division would give other shares.", "zero_of_the_shifts": "The blank only adds HfO₂ to HfO₂, which should shift nothing, yet its vacuum step lies 0.26 ± 0.05 V from that of the stack with no layer, for an unknown cause. So the zero of these shifts is unsure by about that much, and those from the blank were mostly more negative than the measured ones.", "threshold_shift_of_all_cells_V": {"mean": -0.427, "standard_error": 0.062, "cells": 127, "mean_from_the_stack_with_no_layer": -0.159}, "r2SCAN": {"vacuum_step_hafnia_less_silica_eV": -0.538, "slab_gap_eV": 0.951, "highest_filled_state_shares": {"O": 0.95, "Si": 0.0, "Hf": 0.05, "Lu": 0.0, "Ce": 0.0}, "lowest_empty_state_shares": {"O": 0.03, "Si": 0.0, "Hf": 0.0, "Lu": 0.0, "Ce": 0.97}, "threshold_shift_V": -0.009, "largest_force_left_eV_per_angstrom": 0.369, "dopants": {"Ce": {"effective_coordination_number": 4.22, "oxygen_bond_angstrom": 2.179, "share_of_its_oxygens_on_Si": 0.38, "share_of_its_oxygens_on_Hf": 0.54}, "Lu": {"effective_coordination_number": 5.11, "oxygen_bond_angstrom": 2.201, "share_of_its_oxygens_on_Si": 0.55, "share_of_its_oxygens_on_Hf": 0.45}}, "Si_O_Si_bridges": 37, "oxygens_on_one_Si": 22, "O_O_bonds": 0}, "structure_from_the_learned_potentials": {"cell_angstrom": [10.5, 10.5, 29.0], "elements": "O O Si Si O O O O O Si O O O Si Si Si O O Si O Si O O Si O Si O Si O O O O O O O Si Si O Si O Si Si Si O O O Si Si O Si O O O O Si O O Si O O O O O O Si O O O O O Si O Hf O O O O Hf Hf Hf O O O O O Hf O Hf O Hf O O O O Hf Hf O O Hf O O O Hf Hf Hf O O O O Hf O O Hf O O Hf Hf O O O O O O O O Hf O Hf O O O O Hf O O O Hf Hf O Hf O O Hf O O O O O O O Lu Ce O Ce O Ce O Ce O O Ce O O Ce Lu O O", "tags": "01011100010100111110101100111011011000000010000101000001101110110101001122121222111121212111222212121112122211222112112212211112111212212221121211111111111111111111111", "positions_angstrom": [[4.548, 9.423, 6.096], [9.713, 3.434, 9.227], [1.286, 8.733, 8.705], [0.787, 3.018, 9.436], [2.617, 3.44, 13.926], [3.6, 0.67, 10.235], [8.358, 1.677, 8.266], [8.595, 7.397, 7.559], [8.01, 4.345, 7.371], [5.614, 6.463, 9.539], [7.079, 8.586, 5.606], [0.917, 2.149, 10.761], [4.397, 6.359, 8.482], [4.321, 5.8, 6.986], [3.32, 2.698, 15.234], [2.678, 10.121, 11.018], [8.526, 9.405, 9.431], [6.651, 8.699, 18.325], [6.055, 6.59, 14.417], [0.946, 1.65, 8.248], [9.015, 6.57, 11.547], [2.76, 8.645, 8.017], [6.004, 1.344, 9.519], [4.001, 7.8, 16.462], [8.089, 6.135, 5.38], [7.242, 4.876, 6.026], [4.929, 6.644, 11.029], [4.46, 1.943, 9.663], [4.077, 9.405, 16.164], [6.336, 0.711, 5.124], [2.435, 6.766, 10.281], [0.056, 6.0, 11.228], [6.229, 2.314, 7.163], [2.156, 0.213, 12.411], [6.438, 5.124, 9.822], [0.662, 1.818, 6.637], [0.393, 9.435, 6.03], [3.767, 2.085, 8.098], [6.037, 2.273, 5.566], [2.039, 2.406, 6.061], [8.977, 3.139, 7.835], [6.831, 1.205, 8.164], [8.981, 1.397, 15.779], [0.237, 0.528, 5.731], [6.647, 10.227, 7.543], [4.456, 2.57, 5.425], [3.451, 2.866, 6.68], [8.045, 7.921, 8.999], [1.895, 8.942, 5.588], [1.026, 6.083, 9.933], [9.952, 2.892, 6.552], [6.951, 3.549, 5.054], [3.434, 4.455, 6.962], [9.718, 8.455, 5.437], [8.378, 7.651, 5.972], [4.624, 3.185, 10.679], [1.403, 4.548, 9.362], [3.227, 8.516, 6.443], [9.96, 3.198, 13.073], [7.458, 6.11, 15.039], [3.504, 8.772, 11.502], [3.613, 6.975, 6.116], [6.935, 3.053, 12.772], [6.419, 7.783, 9.048], [6.135, 9.835, 6.045], [8.547, 6.833, 10.036], [0.512, 7.299, 8.881], [2.784, 3.69, 16.398], [0.296, 9.447, 7.643], [5.799, 5.492, 6.42], [3.427, 7.106, 11.49], [1.377, 9.637, 10.072], [1.588, 10.444, 22.416], [5.423, 8.698, 21.937], [3.899, 1.82, 18.081], [0.22, 10.447, 23.889], [4.117, 10.318, 19.616], [9.425, 1.693, 23.517], [1.587, 6.944, 22.415], [9.425, 8.692, 23.519], [9.126, 8.665, 18.252], [6.587, 10.412, 20.297], [1.318, 10.475, 20.282], [10.422, 1.323, 15.124], [5.468, 6.947, 23.895], [6.038, 4.479, 11.713], [8.28, 10.443, 23.945], [10.38, 5.15, 19.775], [2.7, 1.694, 22.133], [5.172, 5.172, 19.844], [1.323, 3.431, 20.279], [9.32, 0.078, 19.921], [0.221, 6.946, 23.89], [8.28, 3.444, 23.944], [4.172, 8.692, 23.52], [6.837, 6.944, 22.421], [4.949, 2.612, 15.132], [0.173, 5.199, 21.932], [7.841, 10.35, 18.606], [7.948, 1.694, 22.133], [5.522, 5.427, 13.385], [6.608, 1.572, 18.306], [5.191, 1.659, 19.762], [1.588, 3.444, 22.416], [0.042, 8.742, 19.777], [8.279, 6.943, 23.946], [5.468, 10.446, 23.894], [7.949, 5.195, 22.132], [9.3, 6.937, 20.096], [2.64, 3.502, 18.481], [7.951, 8.693, 22.133], [5.469, 3.446, 23.895], [4.172, 5.193, 23.521], [8.971, 1.162, 17.383], [6.605, 6.946, 20.279], [4.173, 1.692, 23.522], [2.56, 6.802, 18.713], [1.254, 6.939, 20.292], [0.173, 8.698, 21.933], [5.422, 5.198, 21.938], [4.051, 3.371, 20.032], [0.22, 3.445, 23.888], [3.027, 3.444, 23.944], [2.77, 1.154, 15.18], [8.91, 0.35, 12.089], [0.147, 1.666, 19.835], [4.011, 6.935, 20.251], [6.837, 10.443, 22.422], [9.048, 5.341, 18.135], [6.564, 3.463, 20.2], [1.274, 5.172, 18.367], [3.028, 10.443, 23.944], [7.904, 6.991, 18.663], [0.173, 1.698, 21.931], [2.701, 8.694, 22.129], [2.564, 7.004, 16.552], [9.424, 5.194, 23.518], [6.836, 3.444, 22.421], [5.421, 1.699, 21.937], [6.535, 1.899, 14.266], [3.795, 5.198, 18.379], [3.027, 6.943, 23.943], [5.22, 8.601, 19.813], [2.7, 5.194, 22.131], [5.842, 0.291, 13.346], [1.303, 1.792, 18.199], [0.223, 5.482, 14.609], [6.049, 8.086, 13.747], [2.932, 6.266, 12.736], [8.908, 7.886, 12.457], [8.77, 4.683, 14.135], [2.166, 5.736, 14.674], [4.921, 6.772, 15.622], [2.698, 0.065, 17.891], [8.079, 5.371, 12.155], [7.734, 3.541, 18.166], [6.513, 5.342, 18.276], [9.625, 0.488, 10.316], [1.533, 8.697, 18.385], [4.235, 7.938, 18.073], [3.828, 9.789, 13.971], [2.708, 8.282, 14.255], [8.144, 2.856, 15.523], [0.935, 2.011, 13.317], [7.665, 9.389, 13.333], [7.924, 0.392, 14.988], [9.341, 3.273, 19.624]]}, "structure_after_r2SCAN": {"cell_angstrom": [10.5, 10.5, 29.0], "elements": "O O Si Si O O O O O Si O O O Si Si Si O O Si O Si O O Si O Si O Si O O O O O O O Si Si O Si O Si Si Si O O O Si Si O Si O O O O Si O O Si O O O O O O Si O O O O O Si O Hf O O O O Hf Hf Hf O O O O O Hf O Hf O Hf O O O O Hf Hf O O Hf O O O Hf Hf Hf O O O O Hf O O Hf O O Hf Hf O O O O O O O O Hf O Hf O O O O Hf O O O Hf Hf O Hf O O Hf O O O O O O O Lu Ce O Ce O Ce O Ce O O Ce O O Ce Lu O O", "tags": "01011100010100111110101100111011011000000010000101000001101110110101001122121222111121212111222212121112122211222112112212211112111212212221121211111111111111111111111", "positions_angstrom": [[4.548, 9.423, 6.096], [9.724, 3.408, 9.231], [1.286, 8.733, 8.705], [0.812, 2.989, 9.398], [3.07, 3.417, 14.073], [3.587, 0.601, 10.247], [8.358, 1.677, 8.266], [8.595, 7.397, 7.559], [8.01, 4.345, 7.371], [5.646, 6.45, 9.52], [7.079, 8.586, 5.606], [0.991, 2.151, 10.734], [4.397, 6.359, 8.482], [4.321, 5.8, 6.986], [3.675, 2.4, 15.238], [2.617, 10.091, 11.04], [8.647, 9.424, 9.406], [6.943, 8.022, 18.367], [6.198, 6.26, 14.379], [0.946, 1.65, 8.248], [9.092, 6.368, 11.507], [2.76, 8.645, 8.017], [5.993, 1.314, 9.516], [4.207, 7.372, 16.524], [8.089, 6.135, 5.38], [7.242, 4.876, 6.026], [4.976, 6.711, 10.993], [4.435, 1.88, 9.66], [4.136, 8.958, 16.154], [6.336, 0.711, 5.124], [2.466, 6.744, 10.171], [0.115, 5.822, 11.124], [6.229, 2.314, 7.163], [2.012, 0.143, 12.401], [6.422, 5.08, 9.798], [0.662, 1.818, 6.637], [0.393, 9.435, 6.03], [3.767, 2.085, 8.098], [6.037, 2.273, 5.566], [2.039, 2.406, 6.061], [8.977, 3.139, 7.835], [6.831, 1.205, 8.164], [9.225, 0.964, 15.709], [0.237, 0.528, 5.731], [6.647, 10.227, 7.543], [4.456, 2.57, 5.425], [3.451, 2.866, 6.68], [8.097, 7.94, 9.012], [1.895, 8.942, 5.588], [1.071, 6.029, 9.833], [9.952, 2.892, 6.552], [6.951, 3.549, 5.054], [3.434, 4.455, 6.962], [9.718, 8.455, 5.437], [8.378, 7.651, 5.972], [4.614, 3.101, 10.703], [1.445, 4.506, 9.234], [3.227, 8.516, 6.443], [9.818, 2.46, 12.842], [7.622, 5.677, 14.834], [3.43, 8.719, 11.517], [3.613, 6.975, 6.116], [7.009, 2.887, 12.809], [6.472, 7.775, 9.052], [6.135, 9.835, 6.045], [8.575, 6.858, 10.069], [0.512, 7.299, 8.881], [2.996, 2.872, 16.588], [0.296, 9.447, 7.643], [5.799, 5.492, 6.42], [3.443, 7.054, 11.397], [1.328, 9.634, 10.069], [1.945, 9.755, 22.509], [5.78, 8.009, 22.03], [4.209, 1.085, 18.282], [0.576, 9.759, 23.982], [4.458, 9.654, 19.91], [9.782, 1.004, 23.61], [1.944, 6.255, 22.508], [9.782, 8.003, 23.612], [9.423, 7.975, 18.334], [6.968, 9.716, 20.358], [1.66, 9.775, 20.354], [10.704, 1.089, 15.119], [5.825, 6.258, 23.988], [6.1, 4.307, 11.669], [8.637, 9.754, 24.038], [10.721, 4.47, 19.868], [3.057, 1.005, 22.226], [5.499, 4.499, 19.928], [1.654, 2.764, 20.375], [9.656, -0.572, 19.908], [0.577, 6.258, 23.983], [8.636, 2.755, 24.037], [4.529, 8.003, 23.613], [7.193, 6.255, 22.514], [5.302, 2.327, 15.26], [0.529, 4.511, 22.025], [8.153, 9.682, 18.624], [8.305, 1.005, 22.226], [5.519, 5.223, 13.301], [6.923, 0.907, 18.401], [5.55, 1.0, 19.89], [1.944, 2.755, 22.509], [0.319, 8.039, 19.882], [8.636, 6.254, 24.039], [5.825, 9.757, 23.987], [8.306, 4.506, 22.225], [9.628, 6.262, 20.196], [2.964, 2.803, 18.6], [8.307, 8.004, 22.226], [5.825, 2.757, 23.988], [4.529, 4.504, 23.614], [9.159, 0.531, 17.271], [6.944, 6.286, 20.369], [4.53, 1.004, 23.615], [2.871, 6.118, 18.764], [1.605, 6.241, 20.374], [0.53, 8.009, 22.026], [5.779, 4.51, 22.031], [4.401, 2.721, 20.143], [0.576, 2.756, 23.981], [3.384, 2.756, 24.037], [3.106, 0.951, 14.721], [8.516, 0.055, 11.93], [0.456, 1.012, 19.962], [4.359, 6.273, 20.252], [7.194, 9.754, 22.515], [9.368, 4.677, 18.235], [6.92, 2.792, 20.273], [1.59, 4.499, 18.446], [3.385, 9.754, 24.037], [8.227, 6.312, 18.761], [0.529, 1.01, 22.024], [3.058, 8.005, 22.222], [2.853, 6.437, 16.555], [9.781, 4.505, 23.611], [7.193, 2.755, 22.514], [5.778, 1.01, 22.03], [6.75, 1.563, 14.224], [4.117, 4.526, 18.435], [3.384, 6.255, 24.036], [5.574, 7.934, 19.914], [3.057, 4.505, 22.224], [5.888, -0.013, 13.415], [1.613, 1.07, 18.346], [0.431, 4.584, 14.247], [6.121, 7.765, 13.743], [2.964, 6.075, 12.545], [9.076, 7.578, 12.56], [8.83, 4.155, 13.907], [2.26, 5.577, 14.494], [5.222, 6.436, 15.699], [2.991, -0.677, 18.284], [8.175, 5.102, 12.004], [8.048, 2.874, 18.239], [6.828, 4.683, 18.355], [9.581, 0.558, 10.463], [1.748, 7.971, 18.474], [4.394, 7.546, 18.144], [3.857, 9.487, 13.987], [2.671, 7.921, 14.237], [8.35, 2.406, 15.497], [1.183, 2.088, 13.428], [7.715, 9.036, 13.305], [8.197, 0.005, 14.833], [9.671, 2.586, 19.679]]}, "run_times": ["melt and quench of 2 cells with the learned potential PET-MAD, 64 runs (167 atoms): 2,022 to 11,481 s each on 4 vCPUs (AMD EPYC, Intel Xeon).", "r²SCAN relaxation, 128 runs (167 atoms): 419 to 11,751 s each on 16 vCPUs (AMD EPYC, Intel Xeon).", "HSE06 single point, 4 runs (167 atoms): 603 to 1,278 s each on 16 vCPUs (AMD EPYC, Intel Xeon)."]}